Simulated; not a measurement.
{"material": "amorphous TiO₂ on monolayer MoSe₂", "family": "amorphous insulators on monolayer channels", "design": {"channel": "MoSe2", "host": "Ti", "guest": null, "share": 0.5, "nitrogen": 0}, "what": "one periodic stack of amorphous TiO₂ and monolayer MoSe₂, with two interfaces", "formula": "Mo12Ti41H8O86Se24", "method": "A stack is periodic, with one perfect trigonal prismatic sheet of 12 formula units between the two faces of a film of the insulator. The film was melted and quenched alone by the learned potential PET-MAD, with every mass set to 25 u, and four hydrogens on each face, which extra anions balance (two H₂O in an oxide). Restraints kept it within 21 Å, the anions apart, and each hydrogen on an anion near its face. That potential, with D3's dispersion, laid the sheet on the film and set the stack's height. Then r²SCAN+rVV10 relaxed its atoms for up to about eight steps at Γ, and r²SCAN at one other k-point lined up the sheet and the film's middle by the potentials at their atoms. The insulator's edges are medians over 6 cells of the glass alone, which PET-MAD quenched and r²SCAN relaxed. They are from PBE0 with 1/ε∞ of exact exchange, in one snapshot of PET-MAD's zero-point and 300 K vibrations. The sheet is cut from the 2H crystal, as r²SCAN+rVV10 relaxes that. Its edges are the free sheet's in HSE06, each moved as spin–orbit coupling moves r²SCAN's. The code is our DFT code, but for the crystal, the spin–orbit shifts and the glass's ε∞, which are VASP's.", "check_against_measurements": {"summary": "This method failed its check, against 20 barriers for holes by photoemission on MoS₂ and WS₂ of one or more layers. A change of insulator was 1.31 eV off (root mean square), where 0.5 was allowed and predicting no change gives 1.28. The values were 1.0 eV off, and the worst, one each of TiO₂ and ZnO, 2.5 eV. Three changes of channel on silica were 0.95 eV off, against 0.57. Six conduction edges by internal photoemission were from 0.4 eV too low to 1.4 eV too high. These figures are from before hydrogen was tethered to the anions in the melt. The channel's gap, which the barrier for electrons subtracts, is unchecked, as are the density, the permittivity and the bonds.", "properties": {}}, "caveats": ["The barriers rest on the dipoles of the film's faces, which the potential and the assumed amount of hydrogen set, and the standard errors leave that out. The potential feels no long-range field, and nothing keeps a film unpolarised. So a stack's barriers are for the film's middle, between faces whose own can differ by 2 eV. An insulator that is grown on a sheet may meet it quite differently, and its screening of the sheet's gap isn't included.", "A stack has a gap if r²SCAN gives it over 0.3 eV at its one k-point. The others are averaged in, and the mean is unsound if they are the majority.", "By our own rule, a cell is partly crystallised if its cations' strongest Bragg peak is over half a perfect crystal's. Glassy ones have 0.15 to 0.4 of it, and some lie between.", "The hybrid's gaps of these glasses can miss those of real films by about 2 eV either way. Silica's is 9.9 eV against a measured 8.9 (Afanas'ev and Stesmans, 2000).", "The quick quench leaves defects in some films, such as molecules of water, or silicon with under four anions."], "this_stack": {"electron_barrier_ev": 0.126, "hole_barrier_ev": 2.735, "r2scan_gap_at_one_k_point_ev": 1.34}, "mean_of_all_stacks": {"electron_barrier_ev": -0.024, "hole_barrier_ev": 2.886, "percent_with_a_gap": 100.0}, "partly_crystallised": false, "strongest_bragg_peak_of_the_cations": 0.252, "closest_pair_across_without_hydrogen": {"atoms": "Se–O", "angstrom": 3.09}, "hydrogens_on_no_anion": 0, "quench_ps": 14.4, "structure_from_learned_potential": {"lattice_angstrom": [[11.46, 0.0, 0.0], [-5.73, 9.924, 0.0], [0.0, 0.0, 24.398]], "sites_fractional": [["Mo", 0.1543, 0.6871, 0.0658], ["Se", 0.8218, 0.3542, 0.9989], ["Se", 0.8217, 0.3537, 0.1343], ["Mo", 0.3217, 0.0226, 0.0657], ["Se", 0.9874, 0.6873, 0.9986], ["Se", 0.9887, 0.6876, 0.1342], ["Mo", 0.1548, 0.1872, 0.067], ["Se", 0.8215, 0.8542, 0.9993], ["Se", 0.8224, 0.8542, 0.1351], ["Mo", 0.3219, 0.5208, 0.0666], ["Se", 0.9869, 0.186, 0.9996], ["Se", 0.9887, 0.1884, 0.1349], ["Mo", 0.4887, 0.8551, 0.0667], ["Se", 0.1556, 0.5206, 0.9986], ["Se", 0.1553, 0.5213, 0.1343], ["Mo", 0.4887, 0.3537, 0.0669], ["Se", 0.1542, 0.0214, 0.9984], ["Se", 0.1554, 0.0214, 0.1343], ["Mo", 0.6557, 0.6876, 0.0673], ["Se", 0.322, 0.3537, 0.9993], ["Se", 0.3219, 0.3545, 0.1346], ["Mo", 0.8215, 0.0203, 0.0674], ["Se", 0.4896, 0.6886, 0.9997], ["Se", 0.4878, 0.6878, 0.1343], ["Mo", 0.6547, 0.1871, 0.0668], ["Se", 0.3224, 0.8546, 0.9982], ["Se", 0.3193, 0.8553, 0.132], ["Mo", 0.8214, 0.5204, 0.0668], ["Se", 0.4898, 0.1887, 0.9984], ["Se", 0.4878, 0.1871, 0.1344], ["Mo", 0.9886, 0.8547, 0.0668], ["Se", 0.6549, 0.5208, 0.999], ["Se", 0.655, 0.5202, 0.1349], ["Mo", 0.9884, 0.354, 0.0667], ["Se", 0.6557, 0.0208, 0.9991], ["Se", 0.6544, 0.0209, 0.1349], ["Ti", 0.3652, 0.458, 0.7225], ["Ti", 0.0797, 0.3234, 0.5305], ["O", 0.5567, 0.532, 0.7313], ["Ti", 0.263, 0.5304, 0.4107], ["O", 0.538, 0.379, 0.8286], ["O", 0.2558, 0.1673, 0.3081], ["O", 0.0193, 0.6204, 0.7518], ["Ti", 0.1308, 0.1259, 0.69], ["O", 0.9211, 0.4998, 0.6033], ["Ti", 0.1322, 0.0547, 0.5415], ["O", 0.53, 0.3372, 0.6259], ["Ti", 0.945, 0.846, 0.6133], ["O", 0.1669, 0.9929, 0.7211], ["Ti", 0.2495, 0.6304, 0.5255], ["O", 0.4552, 0.9467, 0.5413], ["Ti", 0.74, 0.978, 0.4053], ["O", 0.9609, 0.6541, 0.3539], ["O", 0.9979, 0.109, 0.7511], ["O", 0.3747, 0.4931, 0.6409], ["O", 0.3313, 0.6052, 0.7213], ["O", 0.9363, 0.9497, 0.5536], ["O", 0.5805, 0.4398, 0.4459], ["O", 0.8778, 0.7525, 0.7537], ["Ti", 0.4347, 0.8535, 0.4004], ["Ti", 0.3068, 0.2968, 0.3584], ["O", 0.2676, 0.6487, 0.8262], ["O", 0.1151, 0.5496, 0.3947], ["O", 0.4854, 0.7801, 0.6539], ["O", 0.7525, 0.0521, 0.6737], ["O", 0.4049, 0.6356, 0.3626], ["O", 0.1257, 0.631, 0.273], ["Ti", 0.2503, 0.4795, 0.8434], ["O", 0.1452, 0.3075, 0.6966], ["O", 0.5359, 0.0312, 0.728], ["O", 0.6009, 0.8992, 0.3609], ["Ti", 0.007, 0.2941, 0.7394], ["O", 0.9495, 0.232, 0.5851], ["O", 0.6792, 0.2266, 0.4363], ["Ti", 0.9733, 0.54, 0.6795], ["Ti", 0.9625, 0.4925, 0.2986], ["O", 0.8346, 0.8904, 0.4145], ["O", 0.1655, 0.8085, 0.4313], ["O", 0.1843, 0.9129, 0.2638], ["O", 0.812, 0.1652, 0.7689], ["Ti", 0.7028, 0.3943, 0.6224], ["Ti", 0.5412, 0.0841, 0.4922], ["O", 0.703, 0.2345, 0.638], ["Ti", 0.8766, 0.7572, 0.3687], ["O", 0.3533, 0.7119, 0.4522], ["Ti", 0.671, 0.3715, 0.4765], ["O", 0.1183, 0.3468, 0.8853], ["O", 0.5094, 0.2275, 0.5016], ["O", 0.9129, 0.8392, 0.2944], ["O", 0.1853, 0.4957, 0.579], ["O", 0.6893, 0.9393, 0.5823], ["O", 0.2763, 0.0292, 0.5159], ["Ti", 0.9168, 0.5713, 0.5378], ["O", 0.838, 0.4912, 0.253], ["O", 0.257, 0.746, 0.5916], ["O", 0.7014, 0.1632, 0.5357], ["O", 0.4478, 0.429, 0.3217], ["O", 0.1484, 0.5919, 0.6734], ["O", 0.7474, 0.7504, 0.6428], ["O", 0.1646, 0.3396, 0.3571], ["O", 0.3503, 0.4203, 0.4266], ["O", 0.4207, 0.9949, 0.4309], ["O", 0.8678, 0.4698, 0.4636], ["Ti", 0.3162, 0.6259, 0.638], ["Ti", 0.8687, 0.8266, 0.4894], ["O", 0.4061, 0.8271, 0.2398], ["O", 0.8942, 0.7093, 0.4439], ["O", 0.4287, 0.6876, 0.5534], ["Ti", 0.4967, 0.3078, 0.7608], ["O", 0.4003, 0.3774, 0.5427], ["Ti", 0.2176, 0.9849, 0.4375], ["Ti", 0.8175, 0.0032, 0.7643], ["Ti", 0.7299, 0.658, 0.7091], ["O", 0.0962, 0.947, 0.3706], ["Ti", 0.9992, 0.2331, 0.3218], ["O", 0.7719, 0.528, 0.6771], ["Ti", 0.0298, 0.6387, 0.4223], ["O", 0.6204, 0.9546, 0.4632], ["O", 0.8912, 0.7141, 0.5498], ["O", 0.0045, 0.7412, 0.6637], ["O", 0.9124, 0.3621, 0.7004], ["Ti", 0.2985, 0.9197, 0.5829], ["Ti", 0.1064, 0.9991, 0.3014], ["O", 0.6439, 0.3001, 0.7373], ["O", 0.9589, 0.2856, 0.4761], ["O", 0.3951, 0.1302, 0.7724], ["O", 0.8591, 0.1531, 0.3788], ["Ti", 0.5323, 0.6107, 0.328], ["Ti", 0.0506, 0.8002, 0.7319], ["Ti", 0.2541, 0.8035, 0.2778], ["O", 0.7017, 0.6588, 0.3551], ["O", 0.1495, 0.2162, 0.5156], ["O", 0.9806, 0.9893, 0.6582], ["Ti", 0.3598, 0.9971, 0.7231], ["O", 0.0621, 0.9653, 0.4725], ["O", 0.3243, 0.8334, 0.3459], ["Ti", 0.8576, 0.3061, 0.4225], ["O", 0.1243, 0.9149, 0.5912], ["Ti", 0.2004, 0.6365, 0.7589], ["O", 0.3555, 0.2889, 0.7045], ["O", 0.3628, 0.0033, 0.6462], ["O", 0.2019, 0.4763, 0.4826], ["O", 0.3958, 0.5432, 0.8904], ["O", 0.3156, 0.1834, 0.4187], ["O", 0.8706, 0.3909, 0.3599], ["O", 0.9813, 0.3463, 0.2757], ["O", 0.3191, 0.4101, 0.7933], ["Ti", 0.578, 0.8337, 0.5268], ["Ti", 0.7727, 0.136, 0.5959], ["Ti", 0.6957, 0.1804, 0.7156], ["O", 0.0993, 0.4358, 0.7824], ["O", 0.213, 0.1732, 0.6156], ["O", 0.2444, 0.8233, 0.7473], ["Ti", 0.3733, 0.3382, 0.6147], ["O", 0.7016, 0.8348, 0.7314], ["Ti", 0.6628, 0.865, 0.6588], ["O", 0.0062, 0.1006, 0.2895], ["O", 0.7987, 0.9572, 0.8356], ["O", 0.6897, 0.7739, 0.5039], ["O", 0.7199, 0.4458, 0.5471], ["O", 0.0861, 0.6358, 0.5067], ["Ti", 0.4049, 0.3305, 0.4716], ["O", 0.5595, 0.693, 0.2624], ["H", 0.8421, 0.847, 0.2766], ["H", 0.8506, 0.5741, 0.2377], ["H", 0.4779, 0.9154, 0.23], ["H", 0.5083, 0.7376, 0.2531], ["H", 0.4914, 0.4211, 0.8449], ["H", 0.4716, 0.6314, 0.8835], ["H", 0.8422, 0.0263, 0.8631], ["H", 0.1437, 0.307, 0.9144]]}, "structure_after_r2scan": {"lattice_angstrom": [[11.46, 0.0, 0.0], [-5.73, 9.924, 0.0], [0.0, 0.0, 24.398]], "sites_fractional": [["Mo", 0.0845, 0.6757, 0.0712], ["Se", 0.7516, 0.3436, 0.0027], ["Se", 0.7515, 0.3425, 0.1392], ["Mo", 0.2515, 0.0101, 0.0719], ["Se", 0.9181, 0.6766, 0.0034], ["Se", 0.9183, 0.6761, 0.1396], ["Mo", 0.0846, 0.1761, 0.0721], ["Se", 0.7521, 0.8427, 0.0035], ["Se", 0.7518, 0.8431, 0.14], ["Mo", 0.2511, 0.5095, 0.0712], ["Se", 0.9188, 0.1759, 0.0031], ["Se", 0.918, 0.1769, 0.1398], ["Mo", 0.4185, 0.8433, 0.0716], ["Se", 0.085, 0.5098, 0.0028], ["Se", 0.0839, 0.5087, 0.1392], ["Mo", 0.4184, 0.3431, 0.0718], ["Se", 0.0849, 0.0099, 0.0038], ["Se", 0.0848, 0.01, 0.1405], ["Mo", 0.5854, 0.6762, 0.0717], ["Se", 0.251, 0.3419, 0.004], ["Se", 0.2516, 0.3437, 0.14], ["Mo", 0.7527, 0.0097, 0.0714], ["Se", 0.4188, 0.6778, 0.0041], ["Se", 0.4178, 0.6752, 0.1392], ["Mo", 0.585, 0.1775, 0.0709], ["Se", 0.2517, 0.8436, 0.0035], ["Se", 0.2508, 0.8419, 0.1391], ["Mo", 0.7514, 0.5094, 0.0715], ["Se", 0.4175, 0.1765, 0.0034], ["Se", 0.4188, 0.1767, 0.1399], ["Mo", 0.9186, 0.8433, 0.0719], ["Se", 0.5847, 0.5094, 0.0035], ["Se", 0.5853, 0.5096, 0.1402], ["Mo", 0.9179, 0.3427, 0.0709], ["Se", 0.5854, 0.0099, 0.0033], ["Se", 0.5867, 0.0119, 0.1385], ["Ti", 0.4191, 0.4927, 0.7247], ["Ti", 0.1091, 0.3386, 0.5304], ["O", 0.6024, 0.5722, 0.7324], ["Ti", 0.2621, 0.4978, 0.4054], ["O", 0.5591, 0.3778, 0.8249], ["O", 0.2633, 0.1701, 0.304], ["O", 0.0374, 0.6187, 0.7481], ["Ti", 0.1354, 0.1174, 0.6861], ["O", 0.94, 0.5031, 0.6007], ["Ti", 0.1465, 0.0592, 0.5397], ["O", 0.5472, 0.3377, 0.6224], ["Ti", 0.9618, 0.844, 0.6093], ["O", 0.1845, 0.9909, 0.7167], ["Ti", 0.2765, 0.6432, 0.5247], ["O", 0.4814, 0.9728, 0.5407], ["Ti", 0.7549, 0.9719, 0.4039], ["O", 0.9757, 0.6491, 0.354], ["O", 0.0246, 0.1108, 0.7535], ["O", 0.3959, 0.501, 0.6431], ["O", 0.3598, 0.6215, 0.7207], ["O", 0.9491, 0.9504, 0.5508], ["O", 0.591, 0.4461, 0.4459], ["O", 0.9082, 0.7667, 0.7545], ["Ti", 0.4526, 0.8531, 0.4017], ["Ti", 0.323, 0.2924, 0.3573], ["O", 0.2733, 0.6403, 0.8261], ["O", 0.1573, 0.5757, 0.3976], ["O", 0.5167, 0.7912, 0.6549], ["O", 0.7739, 0.0671, 0.6624], ["O", 0.4199, 0.6324, 0.3756], ["O", 0.143, 0.6327, 0.2713], ["Ti", 0.2578, 0.472, 0.8418], ["O", 0.1415, 0.2887, 0.6854], ["O", 0.5558, 0.0285, 0.7234], ["O", 0.6111, 0.8839, 0.3613], ["Ti", 0.0231, 0.2869, 0.7339], ["O", 0.9683, 0.2361, 0.5784], ["O", 0.6937, 0.2441, 0.4269], ["Ti", 0.9932, 0.5359, 0.6774], ["Ti", 0.9842, 0.4926, 0.2939], ["O", 0.8572, 0.8915, 0.4128], ["O", 0.1867, 0.8157, 0.4327], ["O", 0.2031, 0.9179, 0.2667], ["O", 0.829, 0.1586, 0.7638], ["Ti", 0.7204, 0.395, 0.6185], ["Ti", 0.5667, 0.0944, 0.4867], ["O", 0.7179, 0.2354, 0.6302], ["Ti", 0.8955, 0.7581, 0.3673], ["O", 0.4121, 0.7579, 0.469], ["Ti", 0.69, 0.3809, 0.4715], ["O", 0.1159, 0.3255, 0.8747], ["O", 0.5297, 0.2352, 0.4987], ["O", 0.9274, 0.8381, 0.292], ["O", 0.2072, 0.5011, 0.5771], ["O", 0.7007, 0.9432, 0.5748], ["O", 0.294, 0.0437, 0.513], ["Ti", 0.9359, 0.5731, 0.5355], ["O", 0.8438, 0.486, 0.258], ["O", 0.2812, 0.7602, 0.5897], ["O", 0.7354, 0.1861, 0.5244], ["O", 0.4657, 0.4332, 0.3252], ["O", 0.1695, 0.592, 0.6702], ["O", 0.7713, 0.757, 0.6408], ["O", 0.1769, 0.3408, 0.3551], ["O", 0.3509, 0.3976, 0.427], ["O", 0.4443, 0.0014, 0.4276], ["O", 0.8887, 0.4747, 0.4601], ["Ti", 0.3458, 0.6374, 0.6371], ["Ti", 0.8846, 0.8295, 0.4868], ["O", 0.4271, 0.8387, 0.2439], ["O", 0.9136, 0.7127, 0.4428], ["O", 0.4482, 0.6902, 0.5612], ["Ti", 0.5141, 0.2994, 0.7584], ["O", 0.4169, 0.3821, 0.5431], ["Ti", 0.2338, 0.9898, 0.4362], ["Ti", 0.8478, 0.007, 0.7736], ["Ti", 0.7719, 0.6673, 0.7052], ["O", 0.1061, 0.9439, 0.3688], ["Ti", 0.0028, 0.2393, 0.3214], ["O", 0.7908, 0.5254, 0.6755], ["Ti", 0.0532, 0.6434, 0.4215], ["O", 0.6516, 0.9737, 0.4611], ["O", 0.9087, 0.7165, 0.548], ["O", 0.0132, 0.7425, 0.662], ["O", 0.9258, 0.3582, 0.6966], ["Ti", 0.3216, 0.9324, 0.5806], ["Ti", 0.1164, 0.9999, 0.3002], ["O", 0.6584, 0.2944, 0.7303], ["O", 0.9964, 0.3055, 0.4713], ["O", 0.4101, 0.1235, 0.7711], ["O", 0.8644, 0.1465, 0.3797], ["Ti", 0.545, 0.6147, 0.3325], ["Ti", 0.0745, 0.8037, 0.7297], ["Ti", 0.272, 0.8084, 0.2788], ["O", 0.7187, 0.664, 0.3538], ["O", 0.171, 0.2235, 0.5153], ["O", 0.9889, 0.9922, 0.6538], ["Ti", 0.3803, 0.9955, 0.7201], ["O", 0.0781, 0.9696, 0.4709], ["O", 0.3346, 0.8226, 0.3479], ["Ti", 0.876, 0.3046, 0.4235], ["O", 0.1425, 0.9205, 0.589], ["Ti", 0.218, 0.6342, 0.7573], ["O", 0.3979, 0.319, 0.7056], ["O", 0.384, 0.0143, 0.6442], ["O", 0.238, 0.494, 0.4807], ["O", 0.383, 0.5218, 0.8965], ["O", 0.3364, 0.1792, 0.4139], ["O", 0.9384, 0.3914, 0.3605], ["O", 0.9943, 0.3451, 0.2676], ["O", 0.3529, 0.4311, 0.7919], ["Ti", 0.5844, 0.8272, 0.5208], ["Ti", 0.7897, 0.1395, 0.5866], ["Ti", 0.7151, 0.1763, 0.709], ["O", 0.122, 0.4337, 0.7744], ["O", 0.2382, 0.1756, 0.6158], ["O", 0.2634, 0.8225, 0.7443], ["Ti", 0.392, 0.3432, 0.6165], ["O", 0.7387, 0.8662, 0.7293], ["Ti", 0.694, 0.8798, 0.6555], ["O", 0.0121, 0.1039, 0.2944], ["O", 0.8305, 0.9627, 0.8451], ["O", 0.7007, 0.7731, 0.4983], ["O", 0.7399, 0.4496, 0.5436], ["O", 0.1062, 0.6375, 0.5058], ["Ti", 0.4202, 0.3238, 0.4742], ["O", 0.5531, 0.687, 0.2669], ["H", 0.8545, 0.841, 0.2736], ["H", 0.8414, 0.5658, 0.2469], ["H", 0.4845, 0.9129, 0.22], ["H", 0.5105, 0.741, 0.2579], ["H", 0.5083, 0.4131, 0.843], ["H", 0.4621, 0.6091, 0.9008], ["H", 0.882, 0.0251, 0.8739], ["H", 0.1377, 0.2998, 0.9094]]}, "definitions": "The barrier for holes is the channel's valence edge less the insulator's, and that for electrons is the insulator's conduction edge less the channel's. By our own rule, the glass's valence edge passes over one filled level for every 20 anions, which in oxides usually puts it 0.2 to 0.7 eV under the highest, and with nitrogen can put it further. Its conduction edge passes over up to as many empty levels that are spread over fewer than ten atoms.", "run_times": ["r²SCAN and HSE06 on the channel in our DFT code, 2 runs (3 to 12 atoms): 10 to 58 s each on 16 vCPUs (AMD EPYC).", "melt, quench and vibrations of the glass with PET-MAD, 6 runs (105 atoms): 1,273 to 3,228 s each on 4 vCPUs (AMD EPYC, Intel Xeon).", "r²SCAN relaxation of the glass in our DFT code, 6 runs (105 atoms): 143 to 1,404 s each on 16 vCPUs (AMD EPYC, Intel Xeon).", "levels of the glass in our DFT code, once with HSE06 and twice with dielectric-dependent PBE0, 6 runs (105 atoms): 282 to 732 s each on 16 vCPUs (AMD EPYC).", "melt and quench of the film with PET-MAD, 16 runs (135 atoms): 877 to 2,241 s each on 4 vCPUs (AMD EPYC, Intel Xeon).", "relaxation of the sheet on the film with PET-MAD and D3, 16 runs (171 atoms): 319 to 635 s each on 4 vCPUs (AMD EPYC, Intel Xeon).", "r²SCAN+rVV10 relaxation of the stack in our DFT code, 16 runs (171 atoms): 70 to 280 s each on 16 vCPUs (AMD EPYC, Intel Xeon)."]}